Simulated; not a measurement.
{"formula": "RbPbYO3", "space_group": "P2_1/m", "property": "relaxed structure and formation energy", "method": {"name": "r²SCAN+rVV10", "program": "dft", "known_error": "On layered crystals in our tests, it missed measured formation enthalpies by 0.08 eV per atom and volumes by 1.9% on average. Its competing phases and elements may have used any of our builds. Put on one zero, their energies agreed within 0.13 meV per atom in nine of ten, but about one magnetic run in fifty ended in another state."}, "notes": ["The values with spin–orbit coupling rest on a further run, with no atom moved. All the others leave it out. In our tests on four compounds of Pb, formation energies lay 0.12 eV per atom below measured enthalpies on average without the coupling, and 0.03 below with it.", "The hull is built from a list of measured and predicted phases of these elements, in the same method. Most of those were relaxed by a learned potential and then loosely by DFT, which in a few left the potential's cell as it was.", "In our tests the cohesive energies of 22 transition metals missed by 0.4 eV per atom on average, and a compound carries its elements' errors in proportion.", "Without spin–orbit coupling, which lowers free atoms of Tl, Pb, Bi and Po, the cohesive energy is too high.", "A label such as O1 counts that element's sites, in the structure's order.", "The formation energy is relative to bcc Rb, fcc Pb, hcp Y (ferromagnetic in r²SCAN+rVV10, unlike the real metal; the moments lower that metal by about 40 meV per Y atom) and O₂ molecules.", "Our list of phases has no other structure of this formula, so none was compared.", "The gap in r²SCAN+rVV10 is typically 20 to 30% too narrow, by our tests.", "With spin–orbit coupling a gap in r²SCAN+rVV10 is usually too narrow, so it needn't be nearer the real one than the gap without."], "values": {"formation_energy_eV_per_atom": -2.427, "energy_above_hull_meV_per_atom": 40, "cohesive_energy_eV_per_atom": 5.23, "band_gap_eV": 3.19, "gap_is_direct": false, "least_direct_gap_eV": 3.23, "density_g_per_cm3": 6.55, "volume_Å3_per_atom": 18.14, "magnetic_order": "none", "formation_energy_with_spin_orbit_eV_per_atom": -2.39, "band_gap_with_spin_orbit_eV": 3.08, "least_direct_gap_with_spin_orbit_eV": 3.13, "dimensions_of_bonding": 3, "is_polar": false, "nearest_neighbours_Å": {"Pb–O": 2.23, "Y–O": 2.28, "Rb–O": 2.86}, "neighbours": {"Rb": "6 O (2 at 2.86, 3 at 2.94 and 1 at 3.23 Å)", "Pb": "3 O (1 at 2.23 and 2 at 2.31 Å) [distorted PbO₃ trigonal pyramid]", "Y": "6 O (1 at 2.28, 3 at 2.29 and 2 at 2.31 Å) [YO₆ octahedron, angles 81 to 99°]", "O1": "1 Y at 2.29 Å, 2 Pb at 2.31 Å and 2 Rb at 2.86 Å", "O2": "1 Pb at 2.23 Å, 2 Y at 2.31 Å and 1 Rb at 2.94 Å", "O3": "3 Y (1 at 2.28 and 2 at 2.29 Å) and 3 Rb (2 at 2.94 and 1 at 3.23 Å)"}, "shortest_distances_of_other_pairs_Å": {"Y–Y": 3.42, "Pb–Y": 3.43, "Rb–Rb": 3.5, "Pb–Pb": 3.5, "Rb–Pb": 3.68, "Rb–Y": 3.81}, "lowest_mixture_of_other_formulas": [{"formula": "Rb2Pb2O3", "space_group": "I2_13", "share_of_atoms": 0.583, "formation_energy_eV_per_atom": -1.427, "structure_is_from": "the Materials Project"}, {"formula": "Y2O3", "space_group": "Ia-3", "share_of_atoms": 0.417, "formation_energy_eV_per_atom": -3.922, "structure_is_from": "the Materials Project"}], "energy_above_that_mixture_meV_per_atom": 40}, "structure": {"cell": {"a": 7.021, "b": 3.496, "c": 8.876, "beta": 92.68}, "sites": [["Rb", "2e", 0.0953, 0.25, 0.177], ["Pb", "2e", 0.7398, 0.25, 0.469], ["Y", "2e", 0.419, 0.25, 0.8444], ["O", "2e", 0.1608, 0.25, 0.6776], ["O", "2e", 0.4885, 0.25, 0.3061], ["O", "2e", 0.6769, 0.25, 0.0101]], "relaxed_in": "r²SCAN+rVV10", "before_relaxation": {"source": "a calculated one from the Alexandria database", "space_group": "P2_1/m", "cell": {"a": 7.129, "b": 3.541, "c": 9.898, "beta": 94.14}, "sites": [["Rb", "2e", 0.1142, 0.25, 0.1816], ["Pb", "2e", 0.7325, 0.25, 0.4265], ["Y", "2e", 0.4109, 0.25, 0.8622], ["O", "2e", 0.1556, 0.25, 0.695], ["O", "2e", 0.4966, 0.25, 0.2695], ["O", "2e", 0.6766, 0.25, 0.0058]]}}, "notes_on_the_results": {"notes": ["DFT reaches this structure both by itself and after a learned potential has taken the relaxation's first steps. No distortion of lower symmetry was looked for, except any that an order of spins or orbitals brings, so the crystal may be unstable against one.", "Through its 3 O, Pb shares edges with 2 Y, and corners with 2 Pb (Pb–O–Pb 99°). Through its 6 O, Y shares edges with 2 Pb and 4 Y. That count leaves out Rb.", "The strongest bonds, judged by their lengths, form a three-dimensional network only if contacts that aren't among the listed neighbours are counted too, of which the shortest is Rb–Pb at 3.73 Å.", "No moments survive from a start with parallel spins.", "The band gap is indirect, from the zone-boundary point k = (0, 0, 0.5) to Γ. The least direct gap lies at a point near k = (0.09, 0, 0.47). Here k is in the reciprocal axes of the conventional cell."]}, "run_times": {"relaxation_and_ground_state": ["The learned potential PET-MAD, first guess at the structure, which DFT may not use (12 atoms): 10 s on 4 vCPUs (AMD EPYC).", "r²SCAN+rVV10 single point, 3 runs (12 atoms): from 11 s (30 k-points) to 30 s (40 k-points, spin-polarised) on 4 vCPUs (Intel Xeon), summing to 65 s.", "r²SCAN+rVV10 single point (12 atoms, 168 k-points): 9 s on 16 vCPUs (Intel Xeon).", "r²SCAN+rVV10 relaxation (12 atoms, 40 k-points, 8 steps): 7 s on 16 vCPUs (AMD EPYC).", "r²SCAN+rVV10 relaxation, 2 runs (12 atoms): 13 s (30 k-points, 2 steps) and 35 s (24 k-points, 9 steps) on 4 vCPUs (Intel Xeon).", "r²SCAN+rVV10 single point with band energies (12 atoms, 40 k-points, bands at 93 k-points): 11 s on 16 vCPUs (Intel Xeon).", "r²SCAN+rVV10 single point with band energies, 2 runs (12 atoms, 40 k-points, bands at 27 k-points): 20 to 21 s each on 4 vCPUs (Intel Xeon).", "r²SCAN+rVV10+SOC single point with band energies, 2 runs (12 atoms, 30 k-points): 10 s (bands at 13 k-points) and 20 s (with a search for the band edges over many further k-points) on 16 vCPUs (Intel Xeon).", "Together these used 26 vCPU-minutes."]}}